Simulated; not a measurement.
{"formula": "KPbPdF6", "space_group": "Imma", "property": "a calculation that gave no result", "of": {"calculation": "a fit to the energies of spin orders", "settings": {"transition": "Néel"}}, "method": {"name": "a fit to the energies of spin orders, for the crystal as relaxed in r²SCAN", "program": "The DFT code for the ground state"}, "notes": ["The remaining notes are on the crystal's structure and ground state.", "r²SCAN can choose the wrong magnetic order, or give one to a crystal that really has none."], "caution": "Some of these results are doubtful; see the notes after them.", "structure": {"cell": {"a": 7.769, "b": 7.943, "c": 10.079}, "sites": [["K", "4e", 0, 0.25, 0.6623], ["Pb", "4c", 0.25, 0.25, 0.25], ["Pd", "4a", 0, 0, 0], ["F", "4e", 0, 0.25, 0.0787], ["F", "4e", 0, 0.25, 0.3916], ["F", "16j", 0.1762, 0.0418, 0.8653]], "relaxed_in": "r²SCAN", "starting_structure": "a calculated one from the Alexandria database"}, "ground_state": {"method": "r²SCAN", "program": "dft", "energy_above_hull_meV_per_atom": 49, "magnetic_order": "antiferromagnetic"}, "notes_on_the_results": {"notes": ["Those differ slightly, which adds to the error of any difference between the runs, and can by itself fail a check.", "The calculation in r²SCAN gave no ordering temperature. The couplings were to be fitted to the energies of collinear orders. 14 runs were made, in cells of up to 36 atoms, of which 2 are left out, for moments that changed their sizes or directions. The k-meshes have 16 to 27 points. That leaves too few to fix the couplings, so there are no values. Spins that turn over or change size with their order don't follow a Heisenberg model.", "The remaining notes are on the crystal's structure and ground state.", "Without a U, the gap in r²SCAN of a compound with moments on an open d shell can be several times too narrow."]}, "run_times": {"this_calculation": ["r²SCAN single point, 11 runs (36 atoms, spin-polarised): from 7 s (16 k-points) to 26 s (18 k-points) on 16 vCPUs, summing to 3.4 min.", "r²SCAN single point, 2 runs (18 atoms, 3×3×3 k-mesh, spin-polarised): 20 to 21 s each on 4 vCPUs (Intel Xeon).", "r²SCAN single point, 3 runs (36 atoms, 18 k-points, spin-polarised): 61 s to 1.8 min each on 16 vCPUs (Intel Xeon), summing to 4.1 min.", "Together these used 2.0 vCPU-hours."]}}